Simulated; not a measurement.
{"formula": "Ti2Co2Ga", "space_group": "P4/mbm", "property": "optical response and colour of a metal", "method": {"name": "r²SCAN", "program": "dft", "known_error": "In our tests on 21 metals, its reflectance near 633 nm missed the measured one by 4 percentage points in the median, but by 19 to 28 in copper, TiN and AuAl₂, and in an earlier test by 38 in VN."}, "notes": ["The spectrum is that of independent particles, without local fields or spin–orbit coupling. The free electrons' damping isn't calculated, but taken as 0.1 eV. The transitions between bands are smeared by 0.1 eV, and their lifetimes, which would smooth peaks and dips, are left out.", "A reflectance is a flat surface's at normal incidence, and the colour is that of its mirror reflection in daylight. They and ε are means over polarisations. The film is free-standing and has that mean ε, and the sunlight is AM1.5G. The sphere is far smaller than the wavelength, and a value for a range is a mean over photon energy.", "These are the figures of the magnetic order that is given, and can change much with that order. The plasma energy and colour can be far off if the moments are false.", "The lowest plasmon is taken as the first energy at which ε₁ rises through zero with an ε₂ under 2, or under 5 if that zero is sharp. The strongest peak of energy loss can lie far higher. Over 8 eV ε₁ often grazes zero, so the plasmon can be many eV wide, and another zero could have counted. Its energy hasn't been tested against measurement.", "The remaining notes are on the crystal's structure and ground state.", "r²SCAN puts the magnetic metals Cr, Fe and Co too low in energy beside many of their compounds, so one that has been made can seem unstable, most of all where that element is among its competing phases.", "r²SCAN can give a metal moments that are too large, or that the real one lacks, and can choose the wrong order."], "values": {"unscreened_plasma_energy_of_free_electrons_eV": 3.51, "least_unscreened_plasma_energy_over_polarisations_eV": 3.11, "polarisation_of_plasmon_and_onset": "along c", "lowest_plasmon_eV": 16.17, "interband_onset_eV": null, "reflectance_percent": {"450 nm": 57, "550 nm": 58, "633 nm": 56, "650 nm": 56}, "permittivity_at_633_nm": {"ε1": 6.2, "ε2": 28}, "interband_ε2": {"0.5 eV": 71, "0.75 eV": 44, "1 eV": 33, "1.25 eV": 28, "1.5 eV": 32, "2 eV": 28, "3 eV": 21, "5 eV": 9.4}, "colour_CIELAB": {"L*": 80, "a*": -1, "b*": 0, "C*": 1}, "sunlight_absorbed_by_an_opaque_piece_percent": 41, "daylight_through_a_10_nm_film_percent": 15, "width_of_hyperbolic_range_eV": 0.0, "absorption_of_a_small_sphere_in_water_um2_per_um3": {"400 to 700 nm": 10, "700 to 1350 nm": 4.2}, "mean_interband_ε2_from_800_to_2500_nm": 38}, "structure": {"cell": {"a": 6.755, "c": 2.965}, "sites": [["Ti", "4g", 0.1678, 0.6678, 0], ["Co", "4h", 0.3682, 0.8682, 0.5], ["Ga", "2b", 0, 0, 0.5]], "relaxed_in": "r²SCAN", "starting_structure": "a calculated one from the Alexandria database"}, "ground_state": {"method": "r²SCAN", "program": "dft", "energy_above_hull_meV_per_atom": 153, "magnetic_order": "antiferromagnetic"}, "notes_on_the_results": {"notes": ["The free electrons' plasma energy is 3.51 eV (3.1 across c and 4.2 along c). The plasmon is given for light polarised along c, where the crystal conducts best. That polarisation's ε₁ first rises through zero at 1.15 eV, but with an ε₂ of 26 that is too damped to count as a plasmon. The lowest zero that is sharp, or has little loss, is the plasmon at 16.17 eV.", "For light polarised along c, the ε₂ of the transitions between bands is already over 1 at 0.3 eV, the lowest energy that is looked at, so no onset is given. A clear window, in which it stays under 1 just above the plasmon, is looked for only where the plasmon lies under 5 eV.", "At 633 nm, depending on the polarisation, it reflects 55% across c and 58% along c, a contrast of 3 points.", "The absorption of a small sphere of it in water has no strong, clear peak between 0.5 and 5 eV, but rises to 56 μm² per μm³ by 5 eV. The sphere's plasmon needs ε₁ near −3.5 and a small ε₂.", "From 0.71 eV to 1.15 eV, ε₁ is negative for one polarisation and positive for another, and that is the widest of several such stretches. But to count as hyperbolic it has to be larger in size than ε₂ in both, and no such range is 0.05 eV wide. Within that stretch it comes nearest at 1.09 eV, where ε is 4.6 + 31i across c and −4.6 + 27i along c."]}, "run_times": {"this_property": ["r²SCAN single point with independent-particle optics (10 atoms, 648 k-points, 324-point k-mesh for the optics, 156 bands, k·p interpolation between the k-points, spin-polarised): 1.9 min on 16 vCPUs (Intel Xeon)."]}}